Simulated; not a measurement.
{"property": "XPS core-level shifts at a defect", "host": "orthorhombic Si₂N₂O", "formula": "Si2N2O", "space_group": "Cmc2_1", "defect": "N on a site of O next to an interstitial H", "symbol": "N_O–H_i(0)", "charge": 0, "series": ["Core-level shifts of the host's atoms around an interstitial guest next to N on a site of O in orthorhombic Si₂N₂O"], "method": "Every value is calculated by DFT, and not measured, in the plane-wave PAW program VASP 6.6.1. The cell has 160 sites, on a lattice from r²SCAN in our DFT code, with one mean-value k-point, a cutoff of 410 eV and the PAW files H, N, O and Si_GW. The start is the lowest state of this charge in an earlier search of many sites, shapes and spins, in r²SCAN and HSE06. Its relaxation is in the meta-GGA r²SCAN, as a closed shell. That state's bonds, charges and core levels are used to choose at most three atoms, within 5.5 Å of the defect. On that structure, r²SCAN, the screened hybrid HSE06 and the GGA PBEsol give each one's binding energy as the difference of two total energies (ΔSCF), without and with a whole core hole. Its electron leaves the cell, the valence electrons relax, and the atoms and the other core electrons are held. The hole has no spin, and there is no spin–orbit coupling. Such an energy holds a constant of the PAW file, so only its shift is given, from a reference in the same supercell. Our own code aligns each cell with the perfect one by its far atoms' core levels, and takes out the potential of a charged defect's images, as Kumagai and Oba's point charges (Phys. Rev. B 89, 195205) in the crystal's calculated static permittivity. Bader charges are from critic2, with the smooth valence density summed in the whole density's basins, so they can differ from all-electron ones. The warm-ups start from neutral atoms' density, which in a charged cell draws a harmless warning from VASP's mixer (BRMIX).", "definitions": "A positive shift is to a higher binding energy. It's that between two peaks of one sample, with one Fermi level, in the limit of few defects. A defect that moves the Fermi level also moves all the peaks together, which isn't counted. A charged defect's own potential is counted, with no screening by free carriers or by a nearby defect of the other sign. The initial-state part is from the Kohn–Sham core level in the ground state, and the screening part is the rest, which is negative where the electrons screen the hole better than at the reference. The final state is the one that an SCF with a closed shell reached, and there are no satellites, widths or intensities. Few atoms lie beside a dilute defect, so a shift doesn't show that its peak could be seen. A small v is a vacancy.", "lab_check": "This method missed its lab check, whose mark was a mean miss of 25%. On 36 shifts of a host's atom with one or two known bonds changed, r²SCAN's mean miss was 0.63 eV, or 56% of the measured shifts' mean size (59% in HSE06 and 52% in PBEsol). Of the 34 that were measured at 0.3 eV or more, it gave 33 the right sign and 1 almost no shift, but it gave the smaller shift of Si–H in silicon the wrong sign. All are lines of O, C, Si, Ge or As, so no metal's line was checked, and none was measured at a lone defect in a bulk crystal. They are of the same bond at a surface, at an interface or in a film, where its strain, screening and charge differ. Our shift was too large in 13 of the 14 where our defect was charged (mostly O–H), and too small in 15 of the 22 where it was neutral. On 6 shifts between two forms of a guest, mostly in heavily doped or implanted samples, r²SCAN's mean miss was 2.55 eV (89%), with every sign right. Most of that miss is from two shifts in SiO₂ between forms of opposite charge, which it made about 2.5 times too large.", "known_error": "In our tests in r²SCAN, a cell about twice as large moved 35 shifts at 16 charged defects by a mean 0.02 eV (1.5% of their mean size) and at most 0.08, and 12 shifts at 6 neutral ones by a mean 0.04 eV (6%) and at most 0.15, at a deep defect in silicon. A cutoff of 600 eV with harder PAW files for the light elements moved 20 shifts by a mean 0.01 eV (0.7%). Like atoms' core levels in the perfect cells differ by up to 0.04 eV, and mostly by under 0.01, so a shift of under 0.1 eV means little. Searching 61 defects again, with three times the random moves, found a lower state at 7 of their 183 stable charges (4%).", "notes": ["H has no core level.", "In our tests on a few gas molecules, the frozen core of this PAW file for Si made Si 2p shifts about 10% larger than all-electron ΔSCF's in PySCF with bonds to F or Cl, and about 20% with bonds to O."], "lines": [{"line": "N 1s", "atom": "N1", "which": "an N that is bonded to H, and is part of the defect itself, on no site of N's own or sharing one", "neighbours_in_r²SCAN": "1 H at 1.02 Å and 2 Si at 1.71 Å", "Bader_charge_in_r²SCAN_e": -1.99, "against": "the line of N in the perfect crystal", "shift_eV": {"r²SCAN": 0.1, "HSE06": 0.05, "PBEsol": 0.01}, "agreement_between_methods": "The three methods agree that it's within 0.1 eV of zero. They span 0.09 eV.", "parts_in_r²SCAN_eV": {"initial_state": -0.1, "screening": 0.2}, "alignment_and_images_included_in_r²SCAN_eV": 0.03, "reference_sites_in_r²SCAN": [{"neighbours": "3 Si at 1.72 to 1.73 Å", "Bader_charge_e": -2.31}]}, {"line": "Si 2p", "atom": "Si4", "which": "the Si whose bonds the defect changes most, or one of several such, which is on or near a site of its own, 1.7 Å from the nearest part of the defect", "neighbours_in_r²SCAN": "4 N at 1.71 to 1.73 Å", "Bader_charge_in_r²SCAN_e": 3.09, "against": "the line of Si in the perfect crystal", "shift_eV": {"r²SCAN": -0.37, "HSE06": -0.37, "PBEsol": -0.35}, "agreement_between_methods": "The three methods agree on the sign. They span 0.02 eV, or 6% of their mean size.", "parts_in_r²SCAN_eV": {"initial_state": -0.28, "screening": -0.09}, "alignment_and_images_included_in_r²SCAN_eV": 0.03, "reference_sites_in_r²SCAN": [{"neighbours": "1 O at 1.63 Å and 3 N at 1.72 to 1.73 Å", "Bader_charge_e": 3.13}]}], "structure_in_r²SCAN": {"shape": "One N lies on a 2-fold site of O, with 1 H at 1.02 Å and 2 Si at 1.71 Å. One H lies between the sites, with 1 N at 1.02 Å. Those two atoms are 1.02 Å apart.", "largest_force_eV_per_Å": 0.03, "triplet_above_the_closed_shell_at_this_structure_and_k_point_eV": 6.06, "nearest_and_most_shifted_atoms": {"columns": "atom, x, y and z (Å from the defect's middle), Bader charge (e), and initial-state shift (eV; N 1s, O 1s and Si 2p) from its own site in the perfect crystal, or for one of the defect's own atoms from its reference", "rows": ["N1 0.000 0.460 -0.216 -1.99 -0.10", "H2 0.000 -0.460 0.216 +0.46 –", "Si3 1.603 0.943 -0.557 +3.09 -0.28", "Si4 -1.603 0.942 -0.558 +3.09 -0.28", "N5 2.573 -0.282 0.186 -2.31 -0.04", "N6 -2.574 -0.282 0.185 -2.31 -0.05", "O7 -0.004 -2.540 2.076 -1.64 +0.12", "N8 -1.941 2.472 0.177 -2.31 -0.02", "N9 1.942 2.471 0.178 -2.31 -0.02", "N10 1.967 1.113 -2.236 -2.31 -0.07", "N11 -1.968 1.112 -2.236 -2.31 -0.07", "N12 1.946 -3.024 0.186 -2.31 +0.04", "N13 -1.956 -3.025 0.185 -2.31 +0.05", "Si14 2.896 -1.799 -0.571 +3.13 -0.01", "Si15 -2.903 -1.797 -0.571 +3.13 +0.00", "Si16 1.575 -2.885 1.859 +3.13 +0.05", "Si17 -1.582 -2.884 1.859 +3.13 +0.06"]}, "primitive_cell_Å": ["0.0000 0.0000 4.8559", "4.4423 2.7505 0.0000", "-4.4423 2.7505 0.0000"], "supercell_matrix": [[-2, 2, 1], [-2, -2, -1], [0, -2, 1]], "nearest_image_Å": 13.5}, "run_times": ["r²SCAN relaxation in VASP, with core levels and a triplet's single point (161 atoms): 1,238 s on 16 vCPUs (AMD EPYC).", "r²SCAN relaxation of the perfect cell in VASP, with core levels (160 atoms): 292 s on 16 vCPUs (AMD EPYC).", "r²SCAN single point in VASP, and its Bader charges in critic2, 2 runs (160 to 161 atoms): 166 to 393 s each on 16 vCPUs (AMD EPYC).", "r²SCAN single points without a core hole and with each, in VASP, from a semilocal warm-up, 3 runs (160 to 161 atoms): 541 to 787 s each on 16 vCPUs (AMD EPYC).", "HSE06 single point without a core hole, in VASP, from a semilocal warm-up, 2 runs (160 to 161 atoms): 838 to 891 s each on 16 vCPUs (AMD EPYC).", "HSE06 single point with a core hole, in VASP, from a semilocal warm-up, 4 runs (160 to 161 atoms): 723 to 1,173 s each on 16 vCPUs (AMD EPYC, Intel Xeon).", "PBEsol single points without a core hole and with each, in VASP, from a semilocal warm-up, 3 runs (160 to 161 atoms): 149 to 306 s each on 16 vCPUs (AMD EPYC).", "PBEsol single point without a core hole, in VASP, from a semilocal warm-up (160 atoms): 70 s on 16 vCPUs (AMD EPYC)."]}